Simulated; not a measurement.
{"formula": "Mg3Pd4As", "space_group": "R-3m", "property": "electric field gradients and quadrupole couplings", "method": {"name": "r²SCAN", "program": "dft", "known_error": "In our tests on 74 crystals, 83 quadrupole couplings of various elements lay typically 10% from the measured ones, and within 25% four times in five, though small ones can be far off."}, "notes": ["The gradients are for atoms at rest. Vzz is the tensor's principal value of largest size. A coupling is the size of eQVzz/h, for the isotope's tabulated quadrupole moment Q (Stone, IAEA, INDC(NDS)-0833, 2021). A site's number counts its element's sites in the structure's order."], "caution": "Some of these results are doubtful; see the notes after them.", "values": {"sites": {"Mg1": {"Vzz_1e21_V_per_m2": 0.23, "asymmetry": 0.0, "isotope": "25Mg", "quadrupole_coupling_size_MHz": 1.1, "highest_NQR_line_MHz": 0.331}, "Mg2": {"Vzz_1e21_V_per_m2": -0.19, "asymmetry": 0.0, "isotope": "25Mg", "quadrupole_coupling_size_MHz": 0.927, "highest_NQR_line_MHz": 0.278}, "Pd1": {"Vzz_1e21_V_per_m2": null}, "Pd2": {"Vzz_1e21_V_per_m2": null}, "As": {"Vzz_1e21_V_per_m2": -2.46, "asymmetry": 0.0, "Vzz_axis": "along c (towards a neighbouring Pd)", "isotope": "75As", "quadrupole_coupling_size_MHz": 18.5, "highest_NQR_line_MHz": 9.25}}}, "structure": {"cell": {"a": 4.461, "c": 21.737}, "sites": [["Mg", "3a", 0, 0, 0], ["Mg", "6c", 0, 0, 0.2514], ["Pd", "6c", 0, 0, 0.1265], ["Pd", "6c", 0, 0, 0.3768], ["As", "3b", 0, 0, 0.5]], "relaxed_in": "r²SCAN", "starting_structure": "a calculated one from the Alexandria database"}, "ground_state": {"method": "r²SCAN", "program": "dft", "energy_above_hull_meV_per_atom": 50, "magnetic_order": "none"}, "notes_on_the_results": {"notes": ["In 10²¹ V/m², Vzz comes out as +2.46 (asymmetry 0.00) at Pd1 and −2.39 (asymmetry 0.00) at Pd2. That isn't given as a value, since it's what is left of large parts that cancel, on which our codes have disagreed.", "By Löwdin's projections, As's p orbital along the axis of Vzz holds 1.33 electrons, and the two across it 1.30 each on average. These counts move charge from anions to cations, so they compare only between sites with like neighbours, and to about 0.03 electron. In our tests an imbalance of under 0.2 electron followed the gradient poorly.", "At Mg1 and Mg2, a coarser mesh of k-points may change the gradient by up to a quarter, or by 0.04 × 10²¹ V/m² where it is small."]}, "run_times": {"this_property": ["r²SCAN single point with electric field gradients (8 atoms, 2,916 k-points): 12 s on 16 vCPUs (AMD EPYC).", "r²SCAN single point with electric field gradients (8 atoms, 1,372 k-points): 19 s on 4 vCPUs (AMD EPYC).", "r²SCAN single point (8 atoms, 864 k-points): 20 s on 4 vCPUs (AMD EPYC).", "Together these used 5.8 vCPU-minutes."]}}